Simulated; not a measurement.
{"formula": "Ce6Pt11In14", "space_group": "C2/m", "property": "a calculation that gave no result", "of": {"calculation": "the analysis of the Fermi level"}, "method": {"name": "the analysis of the Fermi level, for the crystal as relaxed in r²SCAN", "program": "dft"}, "notes": ["The remaining notes are on the crystal's structure and ground state.", "r²SCAN leaves the 4f electron of trivalent Ce at the Fermi level, which can make an insulator a metal. A partly filled 4f shell has several states in r²SCAN, and a calculation can end in one that is up to 0.1 eV per atom above the lowest.", "r²SCAN can give a metal moments that are too large, or that the real one lacks, and can choose the wrong order."], "caution": "The crystal's structure or ground state is in some doubt; see the notes after the results.", "structure": {"cell": {"a": 22.842, "b": 4.454, "c": 15.211, "beta": 119.5}, "sites": [["Ce", "4i", 0.1197, 0, 0.858], ["Ce", "4i", 0.1379, 0, 0.1311], ["Ce", "4i", 0.3692, 0, 0.6837], ["Pt", "2a", 0, 0, 0], ["Pt", "4i", 0.0264, 0, 0.2003], ["Pt", "4i", 0.0612, 0, 0.4044], ["Pt", "4i", 0.2409, 0, 0.3556], ["Pt", "4i", 0.3234, 0, 0.9603], ["Pt", "4i", 0.3593, 0, 0.2808], ["In", "4i", 0.0651, 0, 0.6005], ["In", "4i", 0.2035, 0, 0.5064], ["In", "4i", 0.2314, 0, 0.7452], ["In", "4i", 0.2615, 0, 0.0812], ["In", "4i", 0.3827, 0, 0.4742], ["In", "4i", 0.4648, 0, 0.0711], ["In", "4i", 0.4861, 0, 0.3025]], "relaxed_in": "r²SCAN", "starting_structure": "a calculated one from the Open Quantum Materials Database"}, "ground_state": {"method": "r²SCAN", "program": "dft", "energy_above_hull_meV_per_atom": 40, "magnetic_order": "ferromagnetic", "kind_of_order_is_decided_in_this_method": false}, "notes_on_the_results": {"notes": ["The DFT code has no result, since this run didn't finish.", "The remaining notes are on the crystal's structure and ground state.", "The magnetic order is undecided, since the lowest states are too close to rank with confidence."]}, "run_times": {"this_calculation": ["r²SCAN single point with density of states, with its SCF unconverged (31 atoms, 8×8×8 k-mesh, 15×15×15 k-mesh for the density of states, spin-polarised): 93 min on 32 vCPUs (Intel Xeon).", "r²SCAN single point with density of states, out of memory (31 atoms, 8×8×8 k-mesh, 15×15×15 k-mesh for the density of states, spin-polarised): 7 s on 32 vCPUs (Intel Xeon).", "r²SCAN single point with density of states, out of memory (31 atoms, 13×13×13 k-mesh, 15×15×15 k-mesh for the density of states, spin-polarised): 55 s on 16 vCPUs (Intel Xeon).", "r²SCAN single point with density of states (31 atoms, 8×8×8 k-mesh, 15×15×15 k-mesh for the density of states, spin-polarised): 83 min on 32 vCPUs (AMD EPYC).", "Together these used 94 vCPU-hours."]}}